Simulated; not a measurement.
{"formula": "BeSnAsP", "space_group": "I2_12_12_1", "property": "electric field gradients and quadrupole couplings", "method": {"name": "r²SCAN", "program": "dft", "known_error": "In our tests on 74 crystals, 83 quadrupole couplings of various elements lay typically 10% from the measured ones, and within 25% four times in five, though small ones can be far off."}, "notes": ["The gradients are for atoms at rest. Vzz is the tensor's principal value of largest size. A coupling is the size of eQVzz/h, for the isotope's tabulated quadrupole moment Q (Stone, IAEA, INDC(NDS)-0833, 2021).", "Spin–orbit coupling is left out, which can move the gradients at and beside Sn. In our tests it moved some heavy elements' by next to nothing, and Bi's in Bi₂Se₃ by over half."], "values": {"sites": {"Be": {"Vzz_1e21_V_per_m2": 0.125, "asymmetry": 0.16, "isotope": "9Be", "quadrupole_coupling_size_MHz": 0.16, "highest_NQR_line_MHz": 0.08}, "Sn": {"Vzz_1e21_V_per_m2": -1.95, "asymmetry": 0.48}, "As": {"Vzz_1e21_V_per_m2": -20.1, "asymmetry": 0.43, "Vzz_axis": "at 28° to its shortest bond (to Be)", "isotope": "75As", "quadrupole_coupling_size_MHz": 151, "highest_NQR_line_MHz": 78.0}, "P": {"Vzz_1e21_V_per_m2": -8.06, "asymmetry": 0.49}}}, "structure": {"cell": {"a": 5.509, "b": 5.508, "c": 11.087}, "sites": [["Be", "4c", 0, 0.25, 0.1321], ["Sn", "4c", 0, 0.25, 0.6268], ["As", "4b", 0.25, 0.443, 0], ["P", "4a", 0.2026, 0, 0.25]], "relaxed_in": "r²SCAN", "starting_structure": "a calculated one from the Open Quantum Materials Database"}, "ground_state": {"method": "r²SCAN", "program": "dft", "energy_above_hull_meV_per_atom": 8, "magnetic_order": "none"}, "notes_on_the_results": {"notes": ["By Löwdin's projections, As's p orbital along the axis of Vzz holds 1.33 electrons, and the two across it 1.12 each on average. These counts move charge from anions to cations, so they compare only between sites with like neighbours, and to about 0.03 electron. In our tests such counts followed large changes of a gradient, but not always those of about 10%.", "The remaining notes are on the crystal's structure and ground state.", "At its size, the gap in r²SCAN is typically 20 to 40% too narrow, by our tests, and can be under half the real one."]}, "run_times": {"this_property": ["r²SCAN single point with electric field gradients (8 atoms, 245 k-points): 11 s on 4 vCPUs (AMD EPYC).", "r²SCAN single point (8 atoms, 245 k-points): 14 s on 4 vCPUs (AMD EPYC).", "Together these used 1.7 vCPU-minutes."]}}